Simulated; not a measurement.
{"series": "Permittivity and gap: perovskite SrTiO₃ with 1 Hf for Ti in 4 formula units, as a (111) film under biaxial strain", "what_changes": "the strain", "about": "These values are gathered from the members' own records, and the series may have further members that aren't given here. A pair of members is compared in the methods that have both. The methods disagree on it if two put it in opposite orders, each by more than any stated margin, and it's otherwise too close to tell if one is within that margin. Signs are counted likewise. A percentage is null where the mean size is within the margin. Agreement between methods doesn't show that they're right.", "quantities": [{"quantity": "1000 over the static permittivity normal to the film", "methods_and_checks": ["DFT in VASP at 0 K, in small ordered cells, from structures that the learned potential PET-MAD proposed. Each functional has its own relaxations. A ferroelectric cell's permittivity is that of one frozen domain. So a dopant or strain that makes it more polar can lower it here, and yet raise it at room temperature, by bringing the Curie point nearer. No such permittivity has a check against measurements. Of the checks against measurements that bear on such cells, r²SCAN+rVV10 passed 2 and missed 4, as the members' records say. It missed the check of changes with doping and alloying. A doped cell is one arrangement in one shape of cell, either of which can decide the sign of a change. Undoped SrTiO₃ is slightly ferroelectric here in r²SCAN+rVV10 and PBEsol, but not in the LDA, so a change that undoes this can raise its permittivity. The real crystal isn't polar even when cold, because of its ions' quantum motion, which is left out here."], "members": [{"member": "−2%", "note": "By formal charges, its ions' shifts give a polarisation in µC/cm² of 6.2 in r²SCAN+rVV10, 7.5 in PBEsol and 5 in the LDA. Its own record lists a doubt.", "r²SCAN+rVV10": 3.9, "PBEsol": 2.5, "LDA": 5.8}, {"member": "0%", "note": "By formal charges, its ions' shifts give a polarisation in µC/cm² of 10.7 in r²SCAN+rVV10, 13.6 in PBEsol and 9.3 in the LDA. Its own record lists a doubt.", "r²SCAN+rVV10": 9.6, "PBEsol": 12.8, "LDA": 5.9}, {"member": "+2%", "note": "By formal charges, its ions' shifts give a polarisation in µC/cm² of 15.4 in r²SCAN+rVV10, 16.6 in PBEsol and 13.3 in the LDA. Its own record lists a doubt.", "r²SCAN+rVV10": 15.6, "PBEsol": 13.3, "LDA": 10.3}], "agreement": {"margin": 0.4, "all methods": {"on_each_member's_sign": {"agree": 3, "disagree": 0}, "on_each_pair's_order": {"agree": 2, "disagree": 0, "too_close_to_tell": 1}}, "PBEsol against r²SCAN+rVV10": {"on_each_member's_sign": {"agree": 3, "disagree": 0}, "on_each_pair's_order": {"agree": 3, "disagree": 0}, "mean_difference": -0.167, "mean_absolute_difference_as_percent_of_the_mean_size": 23.7, "mean_absolute_difference_in_changes_between_members_as_percent_of_their_mean_size": 47.0}, "LDA against r²SCAN+rVV10": {"on_each_member's_sign": {"agree": 3, "disagree": 0}, "on_each_pair's_order": {"agree": 2, "disagree": 0, "too_close_to_tell": 1}, "mean_difference": -2.37, "mean_absolute_difference_as_percent_of_the_mean_size": 37.5, "mean_absolute_difference_in_changes_between_members_as_percent_of_their_mean_size": 61.5}}}, {"quantity": "1000 over the mean static permittivity", "methods_and_checks": ["DFT in VASP at 0 K, in small ordered cells, from structures that the learned potential PET-MAD proposed. Each functional has its own relaxations. A ferroelectric cell's permittivity is that of one frozen domain. So a dopant or strain that makes it more polar can lower it here, and yet raise it at room temperature, by bringing the Curie point nearer. No such permittivity has a check against measurements. Of the checks against measurements that bear on such cells, r²SCAN+rVV10 passed 2 and missed 4, as the members' records say. It missed the check of changes with doping and alloying. A doped cell is one arrangement in one shape of cell, either of which can decide the sign of a change. Undoped SrTiO₃ is slightly ferroelectric here in r²SCAN+rVV10 and PBEsol, but not in the LDA, so a change that undoes this can raise its permittivity. The real crystal isn't polar even when cold, because of its ions' quantum motion, which is left out here."], "members": [{"member": "−2%", "note": "By formal charges, its ions' shifts give a polarisation in µC/cm² of 6.2 in r²SCAN+rVV10, 7.5 in PBEsol and 5 in the LDA. Its own record lists a doubt.", "r²SCAN+rVV10": 5.3, "PBEsol": 3.5, "LDA": 6.8}, {"member": "0%", "note": "By formal charges, its ions' shifts give a polarisation in µC/cm² of 10.7 in r²SCAN+rVV10, 13.6 in PBEsol and 9.3 in the LDA. Its own record lists a doubt.", "r²SCAN+rVV10": 8.4, "PBEsol": 11.5, "LDA": 5.9}, {"member": "+2%", "note": "By formal charges, its ions' shifts give a polarisation in µC/cm² of 15.4 in r²SCAN+rVV10, 16.6 in PBEsol and 13.3 in the LDA. Its own record lists a doubt.", "r²SCAN+rVV10": 16.3, "PBEsol": 14.6, "LDA": 11.9}], "agreement": {"margin": 0.4, "all methods": {"on_each_member's_sign": {"agree": 3, "disagree": 0}, "on_each_pair's_order": {"agree": 2, "disagree": 1}}, "PBEsol against r²SCAN+rVV10": {"on_each_member's_sign": {"agree": 3, "disagree": 0}, "on_each_pair's_order": {"agree": 3, "disagree": 0}, "mean_difference": -0.133, "mean_absolute_difference_as_percent_of_the_mean_size": 22.0, "mean_absolute_difference_in_changes_between_members_as_percent_of_their_mean_size": 44.5}, "LDA against r²SCAN+rVV10": {"on_each_member's_sign": {"agree": 3, "disagree": 0}, "on_each_pair's_order": {"agree": 2, "disagree": 1}, "mean_difference": -1.8, "mean_absolute_difference_as_percent_of_the_mean_size": 28.0, "mean_absolute_difference_in_changes_between_members_as_percent_of_their_mean_size": 53.6}}}, {"quantity": "the permittivity between fields of ±1 MV/cm normal to the film", "methods_and_checks": ["DFT in VASP at 0 K, in small ordered cells, from structures that the learned potential PET-MAD proposed. Each functional has its own relaxations. Of the checks against measurements that bear on such cells, r²SCAN+rVV10 passed none and missed 1, as the members' records say. A doped cell is one arrangement in one shape of cell, either of which can decide the sign of a change."], "members": [{"member": "−2%", "note": "The field switches it in every functional. Its own record lists a doubt.", "r²SCAN+rVV10": 191.0, "PBEsol": 153.0, "LDA": 161.0}, {"member": "0%", "note": "The field switches it in r²SCAN+rVV10 and PBEsol. Its own record lists a doubt.", "r²SCAN+rVV10": 154.0, "PBEsol": 169.0, "LDA": 137.0}, {"member": "+2%", "note": "The field switches it in the LDA. Its own record lists a doubt.", "r²SCAN+rVV10": 67.0, "PBEsol": 77.4, "LDA": 185.0}], "agreement": {"margin": 4.6, "all methods": {"on_each_member's_sign": {"agree": 3, "disagree": 0}, "on_each_pair's_order": {"agree": 0, "disagree": 3}}, "PBEsol against r²SCAN+rVV10": {"on_each_member's_sign": {"agree": 3, "disagree": 0}, "on_each_pair's_order": {"agree": 2, "disagree": 1}, "mean_difference": -4.2, "mean_absolute_difference_as_percent_of_the_mean_size": 15.4, "mean_absolute_difference_in_changes_between_members_as_percent_of_their_mean_size": 42.7}, "LDA against r²SCAN+rVV10": {"on_each_member's_sign": {"agree": 3, "disagree": 0}, "on_each_pair's_order": {"agree": 1, "disagree": 2}, "mean_difference": 23.7, "mean_absolute_difference_as_percent_of_the_mean_size": 40.0, "mean_absolute_difference_in_changes_between_members_as_percent_of_their_mean_size": 119.4}}}, {"quantity": "the gap, in eV", "methods_and_checks": ["DFT in VASP at 0 K, in small ordered cells, from structures that the learned potential PET-MAD proposed. Each functional has its own relaxations, but for the hybrids and any G₀W₀, which are on the r²SCAN+rVV10 structures. Of the checks against measurements that bear on such cells, HSE06 passed 1 and missed none, as the members' records say. A doped cell is one arrangement in one shape of cell, either of which can decide the sign of a change."], "members": [{"member": "−2%", "note": "Its own record lists a doubt.", "r²SCAN+rVV10": 2.5, "PBEsol": 2.12, "LDA": 2.1, "HSE06": 3.63, "dielectric-dependent hybrid": 3.7}, {"member": "0%", "note": "Its own record lists a doubt.", "r²SCAN+rVV10": 2.57, "PBEsol": 2.27, "LDA": 2.11, "HSE06": 3.71, "dielectric-dependent hybrid": 3.8}, {"member": "+2%", "note": "Its own record lists a doubt.", "r²SCAN+rVV10": 2.86, "PBEsol": 2.52, "LDA": 2.31, "HSE06": 4.0, "dielectric-dependent hybrid": 4.14}], "agreement": {"margin": 0.02, "all methods": {"on_each_member's_sign": {"agree": 3, "disagree": 0}, "on_each_pair's_order": {"agree": 2, "disagree": 0, "too_close_to_tell": 1}}, "PBEsol against r²SCAN+rVV10": {"on_each_member's_sign": {"agree": 3, "disagree": 0}, "on_each_pair's_order": {"agree": 3, "disagree": 0}, "mean_difference": -0.34, "mean_absolute_difference_as_percent_of_the_mean_size": 12.9, "mean_absolute_difference_in_changes_between_members_as_percent_of_their_mean_size": 22.2}, "LDA against r²SCAN+rVV10": {"on_each_member's_sign": {"agree": 3, "disagree": 0}, "on_each_pair's_order": {"agree": 2, "disagree": 0, "too_close_to_tell": 1}, "mean_difference": -0.47, "mean_absolute_difference_as_percent_of_the_mean_size": 17.8, "mean_absolute_difference_in_changes_between_members_as_percent_of_their_mean_size": 41.7}, "HSE06 against r²SCAN+rVV10": {"on_each_member's_sign": {"agree": 3, "disagree": 0}, "on_each_pair's_order": {"agree": 3, "disagree": 0}, "mean_difference": 1.14, "mean_absolute_difference_as_percent_of_the_mean_size": 43.0, "mean_absolute_difference_in_changes_between_members_as_percent_of_their_mean_size": 2.8}, "dielectric-dependent hybrid against r²SCAN+rVV10": {"on_each_member's_sign": {"agree": 3, "disagree": 0}, "on_each_pair's_order": {"agree": 3, "disagree": 0}, "mean_difference": 1.24, "mean_absolute_difference_as_percent_of_the_mean_size": 46.8, "mean_absolute_difference_in_changes_between_members_as_percent_of_their_mean_size": 22.2}}}]}